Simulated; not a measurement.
{"formula": "CdGa4As4Se", "space_group": "R3m", "property": "point defect", "of": {"defect": "Si on Ga's site", "site": ["Ga", "3a", 0, 0, 0.4004]}, "method": {"name": "DD-RSH-CAM supercell at one k-point, with the atoms held where r²SCAN left them after a search in PBEsol, and corrected for its size", "program": "VASP 6.6.1, with our DFT code for the band gap and the permittivities, and pydefect 0.10.1 for the correction", "known_error": "Seventeen donors' levels were 0.19 eV from measured ones on average, but the six deeper than 0.1 eV were 0.4 off and the worst 1.7."}, "notes": ["Only the nearest neighbours are listed, so longer bonds may be left out.", "A shallow level's depth isn't the hybrid's own, since the model takes its mass and permittivity from the study in r²SCAN."], "caution": "Some of these results are doubtful; see the notes after them.", "values": {"host_band_gap_eV": 1.29, "stable_charges": [1, 0], "transition_levels": [{"charges": "+1/0", "above_valence_band_eV": 1.29, "below_conduction_band_eV": 0.0, "kind": "shallow donor"}]}, "structure": {"cell": {"a": 4.042, "c": 50.452}, "sites": [["Cd", "3a", 0, 0, 0], ["Ga", "3a", 0, 0, 0.1964], ["Ga", "3a", 0, 0, 0.4004], ["Ga", "3a", 0, 0, 0.5941], ["Ga", "3a", 0, 0, 0.7984], ["As", "3a", 0, 0, 0.0513], ["As", "3a", 0, 0, 0.2453], ["As", "3a", 0, 0, 0.4493], ["As", "3a", 0, 0, 0.8473], ["Se", "3a", 0, 0, 0.6422]], "relaxed_in": "r²SCAN", "starting_structure": "a calculated one from the Materials Project"}, "ground_state": {"method": "r²SCAN", "program": "our DFT code", "energy_above_hull_meV_per_atom": 24, "magnetic_order": "none"}, "notes_on_the_results": {"notes": ["Charges from +1 to −1 were calculated, in a supercell of 70 atoms whose images lie 10.7 Å apart. There, at one mean-value k-point, away from Γ, VASP relaxed 13 defect structures with PBEsol, and then, with r²SCAN, the best at each charge that the defect held. A relaxation stops, often at its first step in the second functional, once it is predicted to gain under 4 meV more in the first or 8 meV in the second, and that gain is counted. One that runs out of steps may have up to 50 meV left. The size correction (after Kumagai and Oba) uses a static permittivity of 13.3 to 13.4 by axis. Of three sites it is on the one that is lowest at a charge of +1, by 0.15 and 0.28 eV in PBEsol. Its other charges were started only there, and on another site its levels may differ. Of the four sites that Ga has, only three were calculated.", "VASP then ran DD-RSH-CAM on two of the defect's structures and on the perfect cell, with the atoms held. Those are the states that were stable in r²SCAN or might become so, and the hybrid hasn't tested any other charge. The valence-band top is the perfect cell's highest level, moved by r²SCAN's step from its k-point to the true top, and the gap of 1.3 eV is DD-RSH-CAM's by our DFT code. DD-RSH-CAM's share of exact exchange falls from 100% at short range to 9% at long range, which is the inverse of the crystal's electronic permittivity, and is half way between at 0.4 Å.", "As the Fermi level rises through the gap, the defect's charge goes from +1 to 0. (+1/0) is shallow: no deeper state of its electron was found, and a hydrogen-like model with a calculated band mass of 0.072 free-electron masses binds it by under 0.01 eV. No negative state was found to be stable in the gap.", "Counting from the valence-band top, the study from r²SCAN's energies, in HSE06's gap of 1.1 eV, has (+1/0) shallow, under 0.01 eV from the conduction-band bottom by a hydrogen-like model.", "At a charge of +1, it has 4 As at 2.40 Å, where Ga had 4 As at 2.47 Å.", "In DD-RSH-CAM some of the charge is in a band at a charge of 0, so that state is left out.", "At a charge of −1 the extra electrons spread widely from each of the search's usual starting structures that settled in PBEsol, whose conduction band lies too low. So four distorted starting structures were relaxed again at a k-point where that band lies 0.50 eV higher. The lowest structure that kept those electrons localised was relaxed in r²SCAN at the usual k-point, and kept them there too.", "These further numbers aren't settled. A state at a charge of 0 isn't counted, since some of the charge is in a band. If it is counted, then by DD-RSH-CAM's own states, at +1 and 0, (+1/0) lies 0.50 eV inside the conduction band. The energy of so spread an electron depends on the cell. At its one k-point, the perfect crystal's lowest empty level lies 0.85 eV above the conduction-band bottom, and the electron gains up to 0.14 eV by exchange with itself.", "The remaining notes are on the crystal's structure and ground state.", "At its size, the gap in r²SCAN is typically 20 to 40% too narrow, by our tests, and can be under half the real one."]}, "run_times": {"this_property": ["Our DFT code, r²SCAN DFPT permittivity and Born charges with their ground state (10 atoms, 196 k-points, further k-points of its own for the field's response): 8.5 min on 4 vCPUs (Intel Xeon 6975P-C).", "Our DFT code, RPA@r²SCAN dielectric matrix at one q-point with its ground state (10 atoms, 4 k-points, 993 empty bands, 150 eV screening cutoff): 18 s on 16 vCPUs (AMD EPYC).", "Our DFT code, DD-RSH-CAM single point (10 atoms, 100 k-points): 74 min on 16 vCPUs (AMD EPYC).", "Our DFT code, DD-RSH-CAM's screened stand-in single point with band energies (10 atoms, 100 k-points, bands at 1 k-point): 87 min on 16 vCPUs (Intel Xeon).", "Our DFT code, r²SCAN single point (10 atoms, 49 k-points): 10 s on 4 vCPUs (AMD EPYC).", "Our DFT code, HSE06 single point with band energies (10 atoms, 100 k-points, bands at 1 k-point): 60 min on 16 vCPUs (AMD EPYC).", "Our DFT code, r²SCAN single point with band energies (10 atoms, 100 k-points, bands at 4 k-points): 12 s on 4 vCPUs (AMD EPYC).", "Our DFT code, r²SCAN DFPT Γ-point phonons, permittivity and Born charges with their ground state (10 atoms, 196 k-points, further k-points of its own for the field's response): 2.5 min on 16 vCPUs (AMD EPYC).", "pydefect, finite-size charge corrections, 14 runs: 2 to 3 s each on 4 vCPUs (AMD EPYC), summing to 30 s.", "Its runs, timed or not, include those on the perfect crystal, and the semilocal search for the defect's structures."]}}